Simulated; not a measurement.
{"formula": "NiWO4", "space_group": "P2/c", "property": "relaxed structure and ground state", "method": {"name": "vdW-DF3-opt2", "program": "VASP 6.6.1", "in_general": "The crystal is relaxed with density functional theory in VASP, a plane-wave PAW code, using vdW-DF3-opt2, a nonlocal van der Waals functional, with spin. DFT starts from a learned potential's guess (PET-MAD or PET-OMat) where that lies near the starting structure, and from the starting structure too where the guess goes far. A few collinear magnetic orders are tried wherever a moment survives, and the relaxation keeps the starting symmetry unless such an order lowers it. All this is at 0 K, for perfectly ordered crystals, without zero-point energy, spin–orbit coupling or a Hubbard U. VASP gives the energies, forces and stresses, and our own optimiser moves the atoms and the cell, with the stress corrected for the finite cutoff.", "caveats": ["This functional's exchange is a GGA's, which makes a magnetic insulator's gap far too narrow, or closes it. In our test rev-vdW-DF2 gave NiCl₂ 1.0 eV, where HSE06 gave 4.2."]}, "notes": ["This functional's exchange is a GGA's, which makes a magnetic insulator's gap far too narrow, or closes it. In our test rev-vdW-DF2 gave NiCl₂ 1.0 eV, where HSE06 gave 4.2."], "values": {"volume_Å3_per_atom": 10.55, "density_g_per_cm3": 8.04, "formation_energy_eV_per_atom": -1.846, "band_gap_eV": 1.0, "least_direct_gap_eV": 1.11, "magnetic_order": "antiferromagnetic", "net_spin_moment_μB_per_formula_unit": 0.0, "largest_atomic_spin_moment_μB": 1.46}, "structure": {"cell": {"a": 4.548, "b": 5.657, "c": 4.92, "beta": 89.88}, "sites": [["Ni", "2e", 0, 0.1545, 0.25], ["W", "2f", 0.5, 0.6781, 0.25], ["O", "4g", 0.2388, 0.1201, 0.593], ["O", "4g", 0.2758, 0.3912, 0.0713]], "relaxed_in": "vdW-DF3-opt2", "starting_structure": "a measured one from the Crystallography Open Database", "before_relaxation": {"space_group": "P2/c", "cell": {"a": 4.599, "b": 5.661, "c": 4.907, "beta": 90.03}, "sites": [["Ni", "2e", 0, 0.1616, 0.25], ["W", "2f", 0.5, 0.6786, 0.25], ["O", "4g", 0.2356, 0.1228, 0.6047], ["O", "4g", 0.2759, 0.3895, 0.0796]]}}, "measured": ["Measured at an unlisted temperature: a = 4.599 Å, b = 5.661 Å, c = 4.907 Å and β = 90.03° (Weitzel, Zeitschrift für Kristallographie 144, 238, 1976; COD 8103678). The relaxed volume is 0.9% smaller. In the measured cell, the relaxed fractional coordinates put every atom within 0.07 Å of its measured place."], "notes_on_the_results": {"notes": ["Relaxed NiWO₄: space group P2/c, 12 atoms in the primitive cell, 10.55 Å³ per atom, 8.04 g/cm³", "Neighbours: Ni has 6 O (2 at 2.02, 2 at 2.03 and 2 at 2.05 Å) [NiO₆ octahedron, angles 81 to 98°]. W has 6 O (2 at 1.82, 2 at 1.92 and 2 at 2.11 Å) [WO₆ octahedron, uneven bonds, angles 76 to 102°]. O1 has 1 W at 1.82 Å and 2 Ni at 2.02 and 2.05 Å. O2 has 2 W at 1.92 and 2.11 Å and 1 Ni at 2.03 Å. The shortest Ni–Ni distance is 3.02 Å, W–W 3.18 Å and Ni–W 3.48 Å.", "Formation energy: −1.846 eV per atom, from ferromagnetic fcc Ni (space group Fm-3m), bcc W (space group Im-3m) and O₂ molecules.", "Magnetism: antiferromagnetic, with no net moment. Spins are parallel out to 3.02 Å, and opposed in all of the Ni–Ni pairs at 4.55 Å and in none at 4.62 Å. The spins form alternating (100) layers, 4.5 Å apart. The moments within atomic spheres, whose radii are about 0.4 of each atom's shortest bond and so grow with it, are Ni ±1.46, O1 ±0.07 μB.", "This is the lowest state found from 13 collinear starts. On the structure relaxed from parallel spins, rougher runs with fewer k-points give the states these energies in meV per Ni, by the share of Ni–Ni pairs that are opposed: this order (none at 3.02 Å, all at 4.55 Å and none at 4.63 Å), −38; none at 3.02 Å, none at 4.55 Å and all at 4.63 Å, −23; half at 3.02 Å, all at 4.55 Å and half at 4.63 Å, −21; none at 3.02 Å, all at 4.55 Å and all at 4.63 Å, −21; all at 3.02 Å, none at 4.55 Å and all at 4.63 Å, −15.2; parallel, 0. With each relaxed and with the full k-points, this state lies 39 meV per Ni below parallel spins. The list leaves out further states, from −18.6 up.", "Band gap (vdW-DF3-opt2): 1.00 eV, indirect. The least direct gap is 1.11 eV. That is in the zone of the magnetic cell, which is twice as large as the crystal's primitive cell and folds its bands."]}, "run_times": {"this_calculation": ["VASP, vdW-DF3-opt2 single point, 11 runs (12 atoms): from 58 s (36 k-points, spin-polarised, light settings) to 5.1 min (144 k-points, spin-polarised) on 16 vCPUs, summing to 24 min.", "VASP, vdW-DF3-opt2 single point, 11 runs (24 atoms, spin-polarised): from 2.2 min to 6.5 min (both of those: 36 k-points, light settings) on 32 vCPUs, summing to 46 min.", "The learned potential PET-OMat, finite-difference Hessian to precondition DFT's relaxation, 2 runs: 10 s (12 atoms) and 12 s (24 atoms) on 4 vCPUs.", "VASP, vdW-DF3-opt2 relaxation (12 atoms, 72 k-points, spin-polarised, 5 steps): 8.3 min on 16 vCPUs (AMD EPYC).", "VASP, vdW-DF3-opt2 relaxation (24 atoms, 24 k-points, spin-polarised, 3 steps): 6.3 min on 32 vCPUs (Intel Xeon).", "VASP, vdW-DF3-opt2 single point with band energies (24 atoms, 72 k-points, bands at 155 k-points, spin-polarised): 16 min on 32 vCPUs (AMD EPYC).", "Together these used 45 vCPU-hours."]}}